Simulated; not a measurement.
{"formula": "Ca2FeAlPO3", "space_group": "P4/nmm", "property": "phonon-limited electrical resistivity", "method": {"name": "An attempt at harmonic phonons and their coupling to the electrons by linear response in r²SCAN, without spin–orbit coupling, and then at the Boltzmann equation, whose result our own script scales to the converged plasma energy", "program": "dft", "known_error": "In our tests it gave 0.35 to 1.6 times the measured resistivities of 37 compounds, and typically 0.85 times."}, "notes": ["The DFT code relaxed the crystal again in r²SCAN, where its volume is 2.0% smaller and its atoms move by up to 0.14 Å. Linear response gave its harmonic phonons and their coupling to the electrons, on a mesh that stands for a supercell 11 Å wide. The electrons' smearing of 0.4 eV, with which the phonons were calculated, can hide a weak charge-density wave. For the sums over the Fermi surface, the phonons and their coupling were interpolated onto a much denser mesh.", "The remaining notes are on the crystal's structure and ground state.", "In square sheets of Fe in tetrahedra, r²SCAN gives moments that are too large, and often a gap. Real crystals with such sheets are mostly metals, with smaller moments or, as in FeSe and LiFeAs, no magnetic order.", "r²SCAN can give a metal moments that are too large, or that the real one lacks, and can choose the wrong order."], "caution": "The crystal's structure or ground state is in some doubt; see the notes after the results.", "structure": {"origin_choice": 2, "cell": {"a": 3.694, "c": 15.001}, "sites": [["Ca", "2c", 0.25, 0.25, 0.1929], ["Ca", "2c", 0.25, 0.25, 0.4169], ["Fe", "2a", 0.75, 0.25, 0], ["Al", "2c", 0.25, 0.25, 0.6869], ["P", "2c", 0.25, 0.25, 0.9121], ["O", "2c", 0.25, 0.25, 0.5673], ["O", "4f", 0.75, 0.25, 0.2918]], "relaxed_in": "r²SCAN", "starting_structure": "a calculated one from the Materials Cloud three-dimensional crystals database, as copied in the data set Massive Atomic Diversity"}, "values": {"resistivity_300K_microohm_cm": null}, "ground_state": {"method": "r²SCAN", "program": "dft", "energy_above_hull_meV_per_atom": 0, "magnetic_order": "antiferromagnetic"}, "notes_on_the_results": {"notes": ["No value is given. The ground state has moments, which a run in PBEsol didn't keep, and this calculation is of the crystal without them.", "The run for the linear response has 6.7 times as many states at the Fermi level as the ground state's, so its coupling could be that of another state. Relaxed again, its volume is 2.0% smaller and its atoms move by up to 0.14 Å. Along one direction its plasma energy is only 0.013 eV, so it hardly conducts that way, and the Boltzmann equation is unsure there. The run's numbers follow all the same. They may be far off.", "By the Boltzmann equation, phonons give a perfect crystal 41.9 μΩ cm at 300 K, as the inverse of its mean conductivity. It is 28.0 in the plane of a and b, and 797174 along c.", "Carriers, in r²SCAN: a plasma energy of 1.81 eV, 0.13 states per eV per atom at the Fermi level, and a root mean square speed of 0.34 × 10⁶ m/s. The plasma energy is a root mean square over directions. It is 2.21 in the plane of a and b, and 0.0128 along c.", "Scattering: λ = 0.15, and λ_tr = 0.13 with each collision counted by how much it turns the current. Half of λ_tr comes from phonons under 30.7 meV. The lifetime, by Drude's formula, is 35.7 fs.", "In μΩ cm, the resistivity is 1207 λ_tr over the square of the plasma energy in eV, times 0.88 for how fully 300 K excites the phonons, and times 0.98 for the rest: the current favours the states that scatter least, and the bands change within kT of the Fermi level. With only the temperature and the phonons' excitation changed, as in Ziman's formula, it rises by 0.412% per K at 300 K, and falls to 3.72 μΩ cm at 77 K, where that formula errs high. Half of the resistivity at 77 K comes from phonons under 19.5 meV.", "The mean free path, weighted by the current, is 14.0 nm. A square wire 8 nm wide along a, the best of three directions at right angles, would have 54.2 μΩ cm, if its walls scatter every electron diffusely. Wires in other directions may differ: in our two tests on cubic metals, they gave up to 7% more in NiAl, and about twice as much in ReO₃.", "By Drude's formula, the resistivity is scaled from the plasma energy on the Fermi surface's mesh to the converged one. The mean free path isn't scaled, and its change with the mesh isn't given. With an eighth of the points on the mesh for the Fermi surface, the resistivity comes out 2% higher, and the wire's differs by 1%. The density of states on the mesh for the Fermi surface is 4% below the converged one, so λ is probably about as much too low. The figure that is given for the states at the Fermi level is the converged one, and not the mesh's. The phonons' own mesh wasn't refined. The phonons were calculated directly at none of the wavevectors that would double the primitive cell, so an instability there could be missed.", "The remaining notes are on the crystal's structure and ground state.", "In its magnetic order, a distortion strains the crystal by up to 0.3%, which is averaged out in the structure that is given."]}, "run_times": {"this_property": ["r²SCAN single point, 2 runs (16 atoms): 9 s (50 k-points) and 26 s (484 k-points) on 4 vCPUs (Intel Xeon).", "r²SCAN relaxation (16 atoms, 196 k-points, 8 steps): 6 s on 16 vCPUs (AMD EPYC).", "r²SCAN DFPT electron–phonon coupling with its ground state, Boltzmann resistivity and Eliashberg equations (16 atoms, 243 k-points, 9-point q-mesh, 4,608-point fine k- and q-mesh): 63 min on 60 vCPUs (Intel Xeon).", "Together these used 63 vCPU-hours."]}}